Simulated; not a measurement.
{"fragment": "CH3CHI", "formula": "C2H4I", "covered_by": "F*, 10 in the cell, or 9.9 a nm²", "face": "Rh(111)", "about": "Part of a network of reactions for the thermal atomic layer deposition of Rh on itself. The slab was cut from the crystal at rev-vdW-DF2's lattice (a = 3.811 Å), and is 6.6 Å thick, with its lowest 50% of atoms held. In rev-vdW-DF2's tests of this slab with Cl, CO and an adatom, a finer k-mesh than the energies' moved an energy of adsorption by up to 0.01 eV (0.6%), a wider cell (where the site was the same) by 0.04 eV (2.1%), and more held layers by 0.06 eV (3.0%), where the percentages are of those energies' mean size. The clean slab has no moment in rev-vdW-DF2, but r²SCAN+rVV10 has a magnetic state that is 3 meV an atom lower, which isn't used.", "method": "Plane-wave PAW DFT in our DFT code. rev-vdW-DF2 made the structures and vibrations, from starts that learned potentials proposed, and r²SCAN+rVV10, optB88-vdW and RPBE are single points on those structures. optB88-vdW is close kin to rev-vdW-DF2, so their agreement shows little. RPBE has no dispersion, so it binds large fragments too weakly, to the slab and to each other. A star marks what is adsorbed. Energies are electronic, with no zero-point energy unless they say so. PET-MAD ran with D3 dispersion. The slab is Rh64, with its lowest 32 atoms held, in a cell of 1.01 nm² by 25 Å, with a dipole correction. Its k-mesh is 2×2 shifted for structures and 3×3 shifted for energies, which are extrapolated from a Gaussian smearing of 0.2 eV. Each energy had a search for lower electronic states. rev-vdW-DF2's also tested for a magnet, and the other methods have spin only where it found one. In a bond or a structure the slab's atoms are marked (s) and the layer's (l), and z is from the slab's highest atom under the layer alone. Atoms count as bonded within 1.22 times the sum of their covalent radii plus 0.1 Å, and hollows of different stacking aren't told apart. Wavenumbers are with the slab held still, so by the reduced mass the stretch of a bond to one of its atoms is too low, by up to about half where that atom is much the lighter. The layer is held still too, so the stretch of a heavy atom's bond to one of its light atoms can be several times too low. The layer's copies are spectators, and whatever the equation names is added to them. Every structure has that same count, which stay whole on the slab but are arranged anew, and its energy is taken against the layer alone, as its own search arranged it, which needn't be the lowest way. What is added can squeeze the spectators into the rest of a small cell, which can cost more than on a wide face at this coverage. Only a metal atom that is added, bare or in a complex, may bond to spectators, and not if one of its ligands is their like. Any other bond to one counts as another species, and so as another step. Whether such a layer would form, or last at a process's temperature, isn't tested here.", "the_layer_alone_in_rev-vdW-DF2": {"copies_by_their_bonds": {"F to 2 Rh": 4, "F to 1 Rh": 3, "F to 3 Rh": 3}}, "known_errors": ["Against 9 binding energies of H, O and small molecules on Ru, Rh and Ir, derived from measurements, the mean absolute error was 0.33 eV (29% of the mean size) in rev-vdW-DF2, 0.49 (43%) in r²SCAN+rVV10, 0.33 (29%) in optB88-vdW and 0.29 (25%) in RPBE. In rev-vdW-DF2, all of them were too strong. RPBE's error is mostly that of NH₃ and two alkanes, which it binds too weakly or not at all. In rev-vdW-DF2, 7 differences between them of over 0.2 eV (0.61 on average) were 25% off, and 100% had the right sign. So rev-vdW-DF2 missed our pass mark (0.2 eV and 25%, with differences under 50% off and 85% right in sign). Trends between faces are barely tested. No measured case had a halogen, a precursor or a large ligand, or was on Mo or a compound.", "That check is of clean faces. Among spectators only two values were checked, water's binding among O on Ru and CO's barrier to burning among O on Rh (with 0.44 of a layer, against the measured 0.5), and the mean absolute error was 0.18 eV (20% of the mean size) in rev-vdW-DF2, 0.33 (37%) in r²SCAN+rVV10, 0.18 (21%) in optB88-vdW and 0.27 (30%) in RPBE. These are too few for a pass.", "A lower arrangement may exist. A fragment that is no step's reactant has seldom had such a start.", "Of 161 random states and tops on covered faces, a search twice as long from another seed found one lower by over 0.1 eV for 29 (18%), by 1.12 eV at most, and only a higher one for 25. It found one for 1 of the 2 that had none.", "In 14 random cases with no spin in the narrower cells, VASP's r²SCAN+rVV10 gave the saddles' heights over their two ends within 0.008 eV of this program's on average (1.0% of their mean size), and 0.04 eV at worst."], "search": "The learned potential PET-MAD relaxed 56 starts, and then 32 changes to the lowest. One more had DFT's state on the clean face, held while the spectators settled. Some were set aside, as it broke up (15 starts); it bonded to a spectator (4 starts); a spectator rose out of contact with the slab (3 starts). Another learned potential relaxed the lowest again. DFT relaxed 6 of the proposed structures.", "reaction": "2 CH4(g) + HI(g) → CH3CHI* + 2.5 H2(g)", "its_energy_eV": {"covered": {"rev-vdW-DF2": 0.15, "r²SCAN+rVV10": 0.13, "optB88-vdW": 0.1, "RPBE": 1.94, "range": "1.84 eV, 317% of their mean size (0.05 eV without RPBE)", "signs": "agree"}}, "in_rev-vdW-DF2": {"bonded": "C to 1 Rh; I to 3 Rh", "bonds_to_the_slab_Å": {"C5–Rh(s)": [2.07], "I7–Rh(s)": [2.69, 2.72, 3.01]}, "own_bonds_Å": {"C1–H2": 1.1, "C1–H3": 1.11, "C1–H4": 1.09, "C1–C5": 1.49, "C5–H6": 1.1, "C5–I7": 2.25}, "bader_charge_e": 0.57, "bader_charges_e": {"C1": 0.01, "H2": 0.03, "H3": 0.08, "H4": 0.1, "C5": -0.28, "H6": 0.16, "I7": 0.46}, "work_function_eV": {"the_layer_alone": 7.8, "with_it": 6.54}, "wavenumbers_cm-1": "64 74 118 177 195 249 290 365 441 928 951 999 1052 1230 1343 1391 1424 2902 2950 2972 3069", "to_the_nearest_spectators_Å": ["H6–F(l) 1.85", "H4–F(l) 2.05", "H3–F(l) 2.44"], "structure_Å": "C1 0.00 0.00 3.05; H2 0.34 0.11 4.09; H3 -0.77 0.78 2.89; H4 -0.46 -0.99 2.92; C5 1.13 0.31 2.12; H6 1.62 1.26 2.33; I7 2.93 -1.04 2.29; Rh(s) 1.18 0.01 0.07; Rh(s) 2.59 -2.33 -0.05; Rh(s) 3.92 -0.05 -0.04; F(l) 2.90 2.52 1.85; F(l) 0.07 -2.65 1.85; F(l) -2.51 2.13 1.84"}, "notes": ["So that value says nothing of the layer's effect, and isn't given."], "doubts": ["Some of these results are doubtful; see the notes after them."], "notes_on_the_results": {"doubts": ["In rev-vdW-DF2 1 of 6 starts of CH3CHI* didn't stay as they were. The lowest of those bonded to a spectator, or changed or pushed off one, 0.25 eV below the given state, which may be short-lived."]}, "run_times": ["a search for a fragment's layers with the learned potential PET-MAD (88 atoms): 1,709 s on 16 vCPUs (AMD EPYC).", "anneals by molecular dynamics, and relaxations with a learned potential, and not DFT (74 atoms): 104 s on one shared H100.", "relaxations with a learned potential, and not DFT, 2 runs (74 to 81 atoms): 1 to 2 s each on one shared H100.", "rev-vdW-DF2 relaxation of a slab in our DFT code, 10 runs (74 to 81 atoms): 43 to 762 s each on 16 vCPUs (AMD EPYC, Intel Xeon).", "rev-vdW-DF2 single point on a slab in our DFT code, with a search for lower electronic states, 4 runs (74 to 81 atoms): 21 to 1,223 s each on 16 vCPUs (AMD EPYC, Intel Xeon).", "a search for a fragment's poses with the learned potential PET-MAD (71 atoms): 460 s on 16 vCPUs (AMD EPYC).", "a search for a fragment's poses among spectators with the learned potential PET-MAD (81 atoms): 388 s on 16 vCPUs (Intel Xeon).", "a search for spectators' places around a held fragment with the learned potential PET-MAD (81 atoms): 104 s on 16 vCPUs (AMD EPYC).", "r²SCAN+rVV10 single point on a slab in our DFT code, with a search for lower electronic states, 2 runs (74 to 81 atoms): 254 to 402 s each on 16 vCPUs (Intel Xeon).", "optB88-vdW single point on a slab in our DFT code, with a search for lower electronic states, 2 runs (74 to 81 atoms): 51 to 104 s each on 16 vCPUs (AMD EPYC, Intel Xeon).", "RPBE single point on a slab in our DFT code, with a search for lower electronic states, 2 runs (74 to 81 atoms): 50 to 83 s each on 16 vCPUs (AMD EPYC, Intel Xeon).", "rev-vdW-DF2 force constants of an adsorbate by finite differences in our DFT code, 2 runs (81 atoms): 399 to 604 s each on 16 vCPUs (Intel Xeon)."]}